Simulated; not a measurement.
{"formula": "Ag2MoI4O14", "space_group": "C2/c", "property": "relaxed structure and ground state", "method": {"name": "PBE+U (U = 4.38 eV on Mo)", "program": "dft", "in_general": "The crystal is relaxed with density functional theory in a plane-wave PAW code, using PBE+U, with spin. That is PBE, a GGA functional, with Dudarev's U of 2.4 eV on V, 2.8 eV on Cr, 3.9 eV on Mn, 3.5 eV on Fe, 3.32 eV on Co, 6.2 eV on Ni, 4.38 eV on Mo and 6.2 eV on W. DFT starts from a learned potential's guess (PET-MAD or PET-OMat) where that lies near the starting structure, and from the starting structure too where the guess goes far. A few collinear magnetic orders are tried wherever a moment survives, and the relaxation keeps the starting symmetry unless such an order, or an order of the orbitals, lowers it. All this is at 0 K, for perfectly ordered crystals, without zero-point energy, spin–orbit coupling or long-range dispersion forces. Each U acts on the metal's d orbitals, made orthogonal to its neighbours' orbitals. The values are those that Wang et al. use (2021, Sci. Rep. 11, 15496), but we refitted V's, Cr's and Fe's to measured enthalpies, since theirs act on other orbitals and are too strong on these. With a U the d electrons can settle in several states. So where a magnetic ion's electrons have a choice of orbitals, or a magnet has little or no gap, the DFT code searches for the lowest state within the cell. Where its orbitals have less symmetry than the crystal, the atoms are free to follow.", "caveats": ["The reference energies of O₂, F₂, Cl₂ and each metal with a U, and most values of U, were fitted to measured formation enthalpies, which may have included this crystal's."]}, "structure": {"cell": {"a": 12.719, "b": 5.895, "c": 17.815, "beta": 98.28}, "sites": [["Ag", "8f", 0.1657, 0.0087, 0.458], ["Mo", "4e", 0, 0.9214, 0.25], ["I", "8f", 0.0452, 0.4046, 0.5874], ["I", "8f", 0.2085, 0.4994, 0.827], ["O", "8f", 0.012, 0.1533, 0.8583], ["O", "8f", 0.0464, 0.3014, 0.9973], ["O", "8f", 0.1086, 0.1003, 0.2551], ["O", "8f", 0.1148, 0.3706, 0.7478], ["O", "8f", 0.1142, 0.3903, 0.3877], ["O", "8f", 0.165, 0.2511, 0.5673], ["O", "8f", 0.2418, 0.2516, 0.1197]], "relaxed_in": "PBE+U (U = 4.38 eV on Mo)", "starting_structure": "a measured one from the Crystallography Open Database", "before_relaxation": {"space_group": "C2/c", "cell": {"a": 12.629, "b": 5.703, "c": 17.521, "beta": 99.78}, "sites": [["Ag", "8f", 0.1768, 0.0036, 0.461], ["Mo", "4e", 0, 0.9341, 0.25], ["I", "8f", 0.0413, 0.3962, 0.5886], ["I", "8f", 0.213, 0.4908, 0.8254], ["O", "8f", 0.0134, 0.1367, 0.8604], ["O", "8f", 0.0485, 0.3008, 0.9992], ["O", "8f", 0.1087, 0.1181, 0.2569], ["O", "8f", 0.1119, 0.3606, 0.7482], ["O", "8f", 0.127, 0.4086, 0.3911], ["O", "8f", 0.1612, 0.2468, 0.571], ["O", "8f", 0.2321, 0.2707, 0.1258]]}}, "values": {"volume_Å3_per_atom": 15.74, "density_g_per_cm3": 5.24, "formation_energy_eV_per_atom": -0.83, "band_gap_eV": 1.91, "least_direct_gap_eV": 1.98, "magnetic_order": "none"}, "measured": ["Measured at an unlisted temperature: a = 12.629 Å, b = 5.703 Å, c = 17.521 Å and β = 99.78° (Sun et al., Dalton Transactions, 2009; COD 7024506). The relaxed volume is 6.3% larger. In the measured cell, the relaxed fractional coordinates put every atom within 0.21 Å of its measured place."], "notes_on_the_results": {"notes": ["Relaxed Ag₂MoO₂(IO₃)₄: space group C2/c, 42 atoms in the primitive cell, 15.74 Å³ per atom, 5.24 g/cm³", "Neighbours: Ag has 6 O at 2.42 to 2.67 Å [distorted AgO₆ trigonal prism]. Mo has 6 O (2 at 1.73, 2 at 1.96 and 2 at 2.26 Å, the nearest two 105° apart) [MoO₆ octahedron, uneven bonds, angles 77 to 105°]. I1 has 5 O (3 at 1.85 to 1.96 and 2 at 2.36 to 2.45 Å) [IO₃ trigonal pyramid]. I2 has 3 O (1 at 1.82, 1 at 1.85 and 1 at 1.87 Å) [IO₃ trigonal pyramid]. O1 has 1 Mo at 1.96 Å, 1 I at 1.96 Å (Mo–O–I 132°) and 1 Ag at 2.62 Å. O2 and O5 have 2 I (1 at 1.85 to 1.87 and 1 at 2.36 to 2.45 Å) and 1 Ag at 2.54 to 2.61 Å. O3 has 1 Mo at 1.73 Å. O4 has 1 I at 1.87 Å and 1 Mo at 2.26 Å (I–O–Mo 130°). O6 has 1 I at 1.85 Å and 2 Ag at 2.42 and 2.67 Å. O7 has 1 I at 1.82 Å and 1 Ag at 2.46 Å (I–O–Ag 129°). The shortest Ag–Ag distance is 3.74 Å.", "Formation energy: −0.830 eV per atom, from fcc Ag (space group Fm-3m), Mo's fitted energy, solid I₂ (space group Cmce) and O₂'s fitted energy.", "Magnetism: no moments survive from a start with parallel spins.", "Occupations of the d shells' natural orbitals, out of 1 for each spin, with U = 4.38 eV on Mo: Mo, 0.42 × 2, 0.40, 0.37 × 2 in both spins.", "Band gap (PBE+U): 1.91 eV, indirect, from the zone-boundary point k = (1, 0, 0) to the zone-boundary point k = (0.5, 0.5, 0). The least direct gap is 1.98 eV, at the zone-boundary point k = (1, 0, 0). Here k is in the reciprocal axes of the conventional cell."]}, "run_times": {"this_calculation": ["The learned potential PET-MAD, first guess at the structure, which DFT may not use (42 atoms): 20 s on 4 vCPUs (AMD EPYC).", "PBE+U single point (42 atoms, 15 k-points, spin-polarised): 49 s on 4 vCPUs (Intel Xeon).", "PBE+U relaxation, 2 runs (42 atoms): 29 s (15 k-points, 11 steps) and 35 s (60 k-points, 2 steps) on 16 vCPUs (AMD EPYC).", "PBE+U single point with band energies, 2 runs (42 atoms, 60 k-points): 18 s (bands at 29 k-points) and 56 s (bands at 52 k-points) on 16 vCPUs.", "Together these used 41 vCPU-minutes."]}}